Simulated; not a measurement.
{"formula": "Ca3AgGa3Sn2", "space_group": "P-62m", "property": "Mössbauer parameters", "of": {"nucleus": "119Sn"}, "method": {"name": "r²SCAN", "program": "dft", "known_error": "In our tests its isomer shifts missed 27 measured ones by 0.12 mm/s on average, and its splittings were typically a quarter off, and too large for tin(II)."}, "notes": ["The parameters are for atoms at rest. Velocities are for the γ ray of 23.87 keV. The splitting has the sign of eQVzz, for the excited level's tabulated quadrupole moment Q of −132 mb (Stone, IAEA, INDC(NDS)-0833, 2021).", "The isomer shift is against CaSnO₃ or SnO₂, from the density at the nucleus by a straight line that is fitted to the measured shifts of 27 sites. How well it ranks similar crystals hasn't been tested.", "Spin–orbit coupling is left out, which can move the gradients at and beside Sn. In our tests it moved some heavy elements' by next to nothing, and Bi's in Bi₂Se₃ by over half."], "values": {"sites": {"Sn": {"isomer_shift_mm_per_s": 2.03, "quadrupole_splitting_mm_per_s": 1.99, "Vzz_1e21_V_per_m2": -24.0, "asymmetry": 0, "Vzz_axis": "along c"}}}, "structure": {"cell": {"a": 7.315, "c": 4.552}, "sites": [["Ca", "3f", 0.4135, 0, 0], ["Ag", "1a", 0, 0, 0], ["Ga", "3g", 0.77, 0, 0.5], ["Sn", "2d", "1/3", "2/3", 0.5]], "relaxed_in": "r²SCAN", "starting_structure": "a guess, made by putting other elements into a known structure and scaling its cell"}, "ground_state": {"method": "r²SCAN", "program": "dft", "energy_above_hull_meV_per_atom": 81, "magnetic_order": "none"}, "notes_on_the_results": {"notes": ["By Löwdin's projections, Sn's valence shell holds 1.33 s and 3.04 p electrons, of which the p orbital along the axis of Vzz holds 1.25 electrons, and the two across it 0.89 each on average. These counts move charge from anions to cations, so they compare only between sites with like neighbours, and to about 0.03 electron. In our tests such counts followed large changes of a gradient, but not always those of about 10%. In a few test crystals an s electron was worth about +3.6 mm/s of shift, and a p electron −0.4."]}, "run_times": {"this_property": ["r²SCAN single point with electric field gradients (9 atoms, 2,178 k-points): 25 s on 16 vCPUs (AMD EPYC).", "r²SCAN single point with electric field gradients (9 atoms, 1,134 k-points): 35 s on 4 vCPUs (AMD EPYC).", "r²SCAN single point (9 atoms, 539 k-points): 27 s on 4 vCPUs (AMD EPYC).", "Together these used 11 vCPU-minutes."]}}